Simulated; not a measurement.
{"film": "amorphous In–Ga–Zn oxide (In:Ga:Zn = 1:3:2)", "defect": "one H in an oxygen vacancy", "method": "Plane-wave PAW DFT in VASP 6.6.1, with the potentials In_d, Ga_d_GW, Zn, O and H, at 450 eV, in a periodic amorphous cell of about 72 metal atoms, made self-consistent at the one k-point (¼, ¼, ¼). Each run begins with a rough one in PBEsol, which in a charged cell gives a BRMIX warning, as it starts from neutral atoms. Every run is a single point at a structure that r²SCAN relaxed in our DFT code, in a cell that a learned potential had quenched. A defect's structure is a minimum from a search about one site. It needn't be the lowest there, nor its charge the stable one. The cell has one defect for about 100 O, and a uniform background cancels any charge. Its O are matched to the perfect film's by the least movement, which also names any vacant site, and a distance from the defect is from the nearest of that site and its H. r²SCAN and LAK are meta-GGAs, and HSE06 is a screened hybrid. A hyperfine coupling, as ESR or ENDOR sees it, is between the cell's one unpaired electron and a nucleus, with the atoms at rest, scalar relativity and no spin–orbit coupling. It has an isotropic (Fermi contact) part and a dipolar one, and its principal values include both. The core's polarisation is included for O, and left out for the metals. The nuclear g-factors are 5.586 for ¹H, −0.758 for ¹⁷O, 1.231 for ¹¹⁵In, 1.344 for ⁶⁹Ga and 0.350 for ⁶⁷Zn, from PySCF's table. An atom's spin is that within its own sphere, so the atoms' spins add up to less than one, and H's small sphere holds only about 37% of a neutral H atom's. The spread is the share of the atoms over which the spin lies, by the participation ratio of their spins' sizes. The pattern's standard deviation is that in field of all the ESR lines together, resolved splittings included, from the couplings of all the cell's In, Ga and H, taken as those isotopes, over all directions, at a g of 2 and in a much greater field. It isn't one line's width, and where one nucleus gives most of it, ESR may see separate lines. In, Ga and Zn count as bonded to O within 2.65, 2.35 and 2.5 Å, and to H within 2.45, 2.2 and 2.25, and H to O within 1.3.", "film's_making": "The film is modelled by 8 cubic, periodic and stoichiometric cells of 168 atoms, with no surface and no hydrogen of their own. A learned potential cooled each from a melt, at 10 K/ps from 1,900 to 700 K, at no pressure. r²SCAN relaxed the cells to zero pressure, though a cube keeps a shear stress of about 1 GPa, and aged them: it put a vacancy (neutral, and +2) or a proton at each O, or a hydride beside each metal atom, relaxed, undid that and relaxed again, and kept any form that was over 0.04 eV lower with no O–O or metal–metal bond. A wider search can still find lower ones. A sputtered or ALD film isn't made so, and its structure may differ.", "known_errors": "Such a form is almost never the stable one, and many sites have none. Of about 2,100, 99% lay over the mean of the two neighbouring charges in HSE06, and a neutral H atom by 1.7 to 3.2 eV. In eight small radicals in r²SCAN, each element's largest principal values were on average within 3% of those of PySCF with all electrons. In another, whose spin lies in a p orbital of O, r²SCAN's isotropic part there was 50% too large, and HSE06's 4%. At a Zn with spin in its d shell, the core's term that is left out can exceed the isotropic coupling. In six defects' cells in r²SCAN, four k-points moved the largest isotropic coupling by at most 3%, though in three the gap closed, so a larger cell, which wasn't tried, might not hold the electron so. LAK's and HSE06's values are at r²SCAN's structure, and would differ at their own. No second code has repeated a film.", "lab_check": "Against the largest principal values at ten nuclei, of interstitial Zn in ZnSe, H in CaF₂, muonium in MgO and the radicals ZnH, GaO and InO, HSE06's median miss was 5%, with eight within 30%, which passes our bars of 15% and three quarters. r²SCAN's was 5%, and LAK's 6%. But the only Ga and In among them, in GaO and InO, were 46 and 68% too small in HSE06, 30 and 44% in r²SCAN, and 10 and 12% in LAK. We found no measured coupling of a vacancy, or in a film.", "series": "Hyperfine couplings: single H atoms in oxygen vacancies in amorphous In–Ga–Zn oxide (In:Ga:Zn = 1:3:2)", "cell": {"name": "cell 5, site 123", "atoms_with_no_defect": "In12 Ga36 Zn24 O96", "side_Å": 12.89, "film's_density_g/cm³": 5.48}, "charge": "0", "hydrogen_is": "H on metal", "metals_about_the_vacant_site_in_the_perfect_film": "InGa2", "atoms_within_4_Å_of_the_defect_or_described_below,_by_their_numbers_in_this_cell,_xyz_in_Å": "the vacant site: -0.02 0.10 -0.07; H 167: 0.00 0.00 0.00; Ga 15: 0.02 -1.56 -0.61; In 3: -1.38 -0.11 1.60; O 74: -1.12 -2.12 0.86; O 127: -1.70 1.83 0.91; O 126: 1.59 -2.10 0.62; O 125: -1.38 -1.51 -1.85; Ga 17: 2.66 -0.59 0.55; Ga 34: -0.30 2.90 0.34; O 113: 1.36 -1.61 -1.94; O 142: 2.18 0.68 1.80; O 118: 0.01 2.76 -1.51; O 144: -0.16 0.24 3.26; Ga 18: -2.83 -0.38 -1.75; Zn 65: 2.05 0.02 -2.74; O 128: 3.25 0.30 -0.96; O 82: -3.69 -0.26 -0.14; O 165: -2.52 1.14 -2.74; Ga 35: 1.63 -0.02 3.50; Zn 64: 0.88 -2.97 2.39; O 147: 0.63 0.89 -3.88; In 6: -3.14 3.38 1.33; Ga 40: 0.83 2.60 -3.14; Ga 31: 1.87 4.57 1.82", "electrons": "one more than O²⁻, OH⁻, H⁻ and H₂ need", "energy_over_the_mean_of_the_two_neighbouring_charges'_forms_in_HSE06_in_dft,_which_is_positive_if_this_form_is_never_the_stable_one_eV": 1.57, "spin's_spread": {"r²SCAN": 0.025, "LAK": 0.026, "HSE06": 0.022}, "atom_with_the_most_spin_in_its_sphere": {"r²SCAN": "Ga 34", "LAK": "Ga 34", "HSE06": "Ga 34"}, "nuclei,_which_are_any_H_and_the_atoms_with_the_most_spin_or_contact_density": [{"nucleus": "¹H of atom 167", "neighbours_(and_how_many_O_each_metal_has)": "Ga at 1.67 Å (4 O), In at 2.12 Å (4 O); nearest O at 2.55 and 2.66 Å", "spin_in_s,_p_and_d": {"r²SCAN": "0.002 0.000 0.000", "LAK": "0.002 0.000 0.000", "HSE06": "0.002 0.000 0.000"}, "isotropic_coupling_MHz": {"r²SCAN": 8.7, "LAK": 7.8, "HSE06": 6.9}, "principal_values_MHz": {"r²SCAN": [6.6, 6.7, 12.7], "LAK": [5.7, 5.9, 11.7], "HSE06": [4.7, 4.8, 11.1]}}, {"nucleus": "⁶⁹Ga of atom 34", "neighbours": "O at 1.86, 1.88 and 2.01 Å; nearest metal Zn at 2.61 Å", "from_the_defect_Å": 2.84, "in_the_perfect_film": "O at 1.80, 1.84, 1.85 and 1.86 Å; nearest metal In at 2.98 Å", "moved_from_there_Å": 1.84, "spin_in_s,_p_and_d": {"r²SCAN": "0.178 0.122 0.001", "LAK": "0.181 0.119 0.000", "HSE06": "0.184 0.124 0.005"}, "isotropic_coupling_MHz": {"r²SCAN": 3483, "LAK": 3618, "HSE06": 3573}, "principal_values_MHz": {"r²SCAN": [3408, 3408, 3632], "LAK": [3538, 3540, 3776], "HSE06": [3496, 3496, 3728]}}, {"nucleus": "¹⁷O of atom 127", "neighbours_(and_how_many_O_each_metal_has)": "Ga at 1.86 Å (3 O), In at 2.08 Å (4 O), In at 2.15 Å (5 O)", "from_the_defect_Å": 2.6, "in_the_perfect_film": "Ga at 1.84 Å (4 O), In at 2.08 Å (5 O), In at 2.16 Å (5 O)", "moved_from_there_Å": 0.19, "spin_in_s,_p_and_d": {"r²SCAN": "0.006 0.064 0.000", "LAK": "0.006 0.069 0.000", "HSE06": "0.006 0.062 0.000"}, "isotropic_coupling_MHz": {"r²SCAN": -51.4, "LAK": -52.8, "HSE06": -50.3}, "principal_values_MHz": {"r²SCAN": [-38.2, -38.5, -77.5], "LAK": [-39.8, -40.0, -78.7], "HSE06": [-37.2, -37.7, -76.1]}}, {"nucleus": "¹⁷O of atom 118", "neighbours_(and_how_many_O_each_metal_has)": "Ga at 1.83 Å (4 O), Ga at 1.88 Å (3 O), Zn at 2.00 Å (4 O)", "from_the_defect_Å": 3.03, "in_the_perfect_film": "Ga at 1.80 Å (4 O), Ga at 1.85 Å (4 O), Zn at 1.96 Å (4 O)", "moved_from_there_Å": 0.19, "spin_in_s,_p_and_d": {"r²SCAN": "0.008 0.057 0.000", "LAK": "0.008 0.062 0.000", "HSE06": "0.008 0.055 0.000"}, "isotropic_coupling_MHz": {"r²SCAN": -71.1, "LAK": -72.5, "HSE06": -71.4}, "principal_values_MHz": {"r²SCAN": [-59.3, -59.4, -94.7], "LAK": [-60.6, -61.0, -95.9], "HSE06": [-59.7, -60.1, -94.3]}}, {"nucleus": "⁶⁹Ga of atom 31", "neighbours": "O at 1.89, 1.90, 1.92, 2.04 and 2.08 Å; nearest metal Ga at 2.88 Å", "from_the_defect_Å": 5.21, "in_the_perfect_film": "O at 1.86, 1.86, 1.91, 2.06 and 2.07 Å; nearest metal Ga at 2.90 Å", "moved_from_there_Å": 0.13, "spin_in_s,_p_and_d": {"r²SCAN": "0.003 0.006 0.006", "LAK": "0.002 0.004 0.006", "HSE06": "0.004 0.007 0.006"}, "isotropic_coupling_MHz": {"r²SCAN": 65.2, "LAK": 44.1, "HSE06": 68.1}, "principal_values_MHz": {"r²SCAN": [56.8, 58.4, 80.3], "LAK": [35.3, 37.0, 59.9], "HSE06": [59.2, 60.7, 84.6]}}, {"nucleus": "⁶⁹Ga of atom 40", "neighbours": "O at 1.83, 1.84, 1.88 and 1.89 Å; nearest metal Zn at 2.89 Å", "from_the_defect_Å": 4.05, "in_the_perfect_film": "O at 1.82, 1.85, 1.87 and 1.88 Å; nearest metal Zn at 2.98 Å", "moved_from_there_Å": 0.15, "spin_in_s,_p_and_d": {"r²SCAN": "0.004 0.004 0.001", "LAK": "0.003 0.004 0.001", "HSE06": "0.004 0.004 0.001"}, "isotropic_coupling_MHz": {"r²SCAN": 73.8, "LAK": 63.6, "HSE06": 68.8}, "principal_values_MHz": {"r²SCAN": [70.2, 70.6, 80.6], "LAK": [60.0, 60.3, 70.7], "HSE06": [65.2, 65.7, 75.6]}}, {"nucleus": "¹¹⁵In of atom 6", "neighbours": "O at 2.10, 2.11, 2.11, 2.15 and 2.21 Å; nearest metal Ga at 3.04 Å", "from_the_defect_Å": 4.73, "in_the_perfect_film": "O at 2.08, 2.11, 2.15, 2.19 and 2.30 Å; nearest metal Zn at 3.10 Å", "moved_from_there_Å": 0.27, "spin_in_s,_p_and_d": {"r²SCAN": "0.002 0.000 0.000", "LAK": "0.002 0.000 0.000", "HSE06": "0.002 0.000 0.000"}, "isotropic_coupling_MHz": {"r²SCAN": 70.3, "LAK": 51.3, "HSE06": 64.8}, "principal_values_MHz": {"r²SCAN": [68.9, 69.4, 72.7], "LAK": [50.0, 50.4, 53.6], "HSE06": [63.4, 63.8, 67.2]}}], "ESR_pattern's_standard_deviation_mT": {"whole": {"r²SCAN": 139.5, "LAK": 144.8, "HSE06": 143.1}, "without_the_nucleus_that_adds_most": {"r²SCAN": 9.4, "LAK": 7.2, "HSE06": 8.7}}, "run_times": ["r²SCAN single point with spin, and hyperfine couplings, in VASP (168 atoms): 2,668 s on 16 vCPUs (AMD EPYC).", "LAK single point with spin, and hyperfine couplings, in VASP (168 atoms): 1,241 s on 16 vCPUs (Intel Xeon).", "HSE06 single point with spin, and hyperfine couplings, in VASP (168 atoms): 3,871 s on 32 vCPUs (AMD EPYC)."]}